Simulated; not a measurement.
{"formula": "Mg3HgSe4", "space_group": "P-43m", "property": "Seebeck coefficient against doping and temperature", "of": {"carriers": "holes"}, "method": {"name": "Boltzmann equation at a constant relaxation time, on HSE06's bands with spin–orbit coupling, as our own script fitted them to its levels and r²SCAN's", "program": "The DFT code and BoltzTraP2 26.3.1", "known_error": "In our only tests with gaps over 1 eV in r²SCAN, on three oxides and TiCoSb, whose gaps reach 2.2 eV, it fell short of all 14 measured coefficients, typically by a third."}, "notes": ["BoltzTraP2 interpolated the bands from 70 k-points that symmetry leaves distinct, and misses further points near the edges by about 1 meV.", "Each mass is that of one parabolic band with as many holes and the same conductivity or Seebeck coefficient.", "While one sign of carrier conducts, the coefficient depends on how the relaxation time changes with energy, and not on its length. The second set of values has scattering in proportion to the density of states, which in doped crystals missed measurements by more, nearly always falling short, and sometimes had the wrong sign.", "Doping only moves the Fermi level in the static crystal's bands, which is crude at 10²¹ per cm³. Phonon drag and polarons are left out, and whether the crystal can be so doped or so heated isn't calculated.", "The remaining notes are on the crystal's structure and ground state.", "The gap in r²SCAN+rVV10 is typically 20 to 30% too narrow, by our tests.", "With spin–orbit coupling a gap in r²SCAN+rVV10 is usually too narrow, so it needn't be nearer the real one than the gap without."], "structure": {"cell": {"a": 5.979}, "sites": [["Mg", "3c", 0, 0.5, 0.5], ["Hg", "1a", 0, 0, 0], ["Se", "4e", 0.2575, 0.2575, 0.2575]], "relaxed_in": "r²SCAN+rVV10", "starting_structure": "a calculated one, made by putting other elements into a structure from the Materials Project or the Crystallography Open Database and relaxing it with the learned potential PET-OMat"}, "values": {"net_doping_per_cm3": [1e+18, 1e+19, 1e+20, 1e+21], "seebeck_coefficient_microvolt_per_K": {"300 K": [572, 375, 189, 68], "600 K": [679, 481, 288, 131], "900 K": [744, 546, 350, 173]}, "seebeck_coefficient_with_scattering_by_density_of_states_microvolt_per_K": {"300 K": [511, 315, 136, 24], "600 K": [605, 408, 216, 59], "900 K": [664, 466, 270, 98]}, "conductivity_over_relaxation_time_1e18_per_ohm_m_s": {"300 K": [0.025, 0.25, 2.4, 21], "600 K": [0.023, 0.23, 2.2, 20], "900 K": [0.02, 0.2, 2.0, 18]}, "fermi_level_below_the_valence_band_top_eV": {"300 K": [-0.11, -0.05, 0.03, 0.17], "600 K": [-0.27, -0.15, -0.03, 0.15], "900 K": [-0.47, -0.29, -0.11, 0.11]}, "conductivity_mass_in_electron_masses": {"300 K": [1.1, 1.1, 1.2, 1.3], "600 K": [1.2, 1.2, 1.3, 1.4], "900 K": [1.4, 1.4, 1.4, 1.5]}, "seebeck_mass_in_electron_masses": {"300 K": [1.8, 1.8, 1.9, 2.3], "600 K": [2.1, 2.1, 2.2, 2.5], "900 K": [2.3, 2.3, 2.4, 2.5]}, "highest_power_factor_over_relaxation_time_1e10_W_per_m_K2_s": {"300 K": 10, "600 K": 35, "900 K": 55}, "doping_at_that_power_factor_per_cm3": {"300 K": 1e+21, "600 K": 1e+21, "900 K": 1e+21}, "seebeck_coefficient_at_that_power_factor_microvolt_per_K": {"300 K": 68, "600 K": 131, "900 K": 173}, "with_a_coefficient_of_at_least_100_microvolt_per_K": {"highest_power_factor_over_relaxation_time_1e10_W_per_m_K2_s": {"300 K": 9.9}, "doping_at_that_power_factor_per_cm3": {"300 K": 4e+20}, "seebeck_coefficient_at_that_power_factor_microvolt_per_K": {"300 K": 106}}, "gap_of_these_bands_eV": 2.2}, "ground_state": {"method": "r²SCAN+rVV10", "program": "dft", "energy_above_hull_meV_per_atom": 31, "magnetic_order": "none"}, "notes_on_the_results": {"notes": ["The bands are r²SCAN's, corrected by a fit to HSE06's own levels at 34 k-points. Near the edges the fit misses a point that is left out of it by about 1 meV, on average.", "The bands have a gap of 2.20 eV, against a gap of 1.76 eV in r²SCAN with spin–orbit coupling.", "Within 0.3 eV of their top, the valence bands have maxima at Γ (one valley, shared by 2 bands) and at R (one valley, shared by 2 bands, 0.23 eV lower). Valleys with a barrier of under 15 meV between them count as one.", "The highest power factor is sought among the dopings of 10¹⁷ to 10²¹ per cm³ that give the coefficient the carriers' own sign, and leave the Fermi level within 0.5 eV of the gap. At 300, 600 and 900 K it is still rising at one of those limits. At 300 K its coefficient is under 100 μV/K in size, so the carriers' own conduction of heat would leave a poor thermoelectric."]}, "run_times": {"this_property": ["r²SCAN single point, 2 runs (8 atoms): 7 s (54 k-points) and 8 s (256 k-points) on 4 vCPUs.", "r²SCAN single point with band energies, 2 runs (8 atoms, 54 k-points): 6 s (bands at 2 k-points) and 9 s (bands at 19 k-points) on 4 vCPUs.", "r²SCAN+SOC single point with band energies, 3 runs (8 atoms, 54 k-points): from 11 s (bands at 19 k-points) to 18 s (bands at 63 k-points) on 16 vCPUs (AMD EPYC), summing to 40 s.", "r²SCAN+SOC single point with band energies (8 atoms, 54 k-points, bands at 4 k-points): 19 s on 4 vCPUs (AMD EPYC).", "Gaussian-process model of a hybrid's correction to the bands, 3 runs: 1 to 2 s each on 4 vCPUs (AMD EPYC), summing to 4 s.", "HSE06+SOC single point with band energies, 2 runs (8 atoms, 3×3×3 k-mesh, light settings): 1.7 min (bands at 12 k-points) and 2.3 min (bands at 18 k-points) on 16 vCPUs (AMD EPYC).", "BoltzTraP2, band interpolation and Boltzmann transport (8 atoms, 18 bands, 70 irreducible k-points): 5 s on 4 vCPUs (AMD EPYC).", "BoltzTraP2, band interpolation and search for valleys (8 atoms, 18 bands, 70 irreducible k-points): 3 s on 4 vCPUs (AMD EPYC).", "Together these used 78 vCPU-minutes."]}}